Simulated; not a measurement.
{"formula": "C14H10F2O4S2", "space_group": "P-1", "property": "spin–orbit splittings at the band edges", "method": {"name": "r²SCAN with spin–orbit coupling", "program": "dft", "known_error": "In our tests on 11 semiconductors with no atom heavier than tellurium, r²SCAN's split-off energies were typically 5% under the measured ones (in Carrier and Wei, arXiv:cond-mat/0403409), while its gaps are usually too narrow, and its spin splittings have had only one test against measurement (Sakano et al., arXiv:1205.3005)."}, "notes": ["The bands, and so the gap, were made self-consistent with spin–orbit coupling, with no atom moved.", "The crystal has an inversion, which with time reversal keeps every level twofold, so no band's spins are split.", "Coordinates of k are in the reciprocal axes of the conventional cell.", "The remaining notes are on the crystal's structure and ground state.", "In a crystal of molecules, the gap in r²SCAN+rVV10 was typically 35 to 45% narrower than by G₀W₀ in our tests."], "values": {"r²SCAN_gap_without_the_coupling_eV": 2.53, "r²SCAN_gap_with_the_coupling_eV": 2.53, "valence_top_at": "near k = (−0.5, 0.46, 0.5)", "conduction_bottom_at": "zone-boundary point k = (0, 0.5, −0.5)", "valence_spin_splitting_meV": 0, "valence_spin_splitting_coefficient_α_eV_Å": 0, "conduction_spin_splitting_meV": 0, "conduction_spin_splitting_coefficient_α_eV_Å": 0}, "structure": {"cell": {"a": 6.697, "b": 10.086, "c": 10.554, "alpha": 101.58, "beta": 104.42, "gamma": 99.44}, "sites": [["C", "2i", 0.0732, 0.444, 0.1564], ["C", "2i", 0.1673, 0.4361, 0.2989], ["C", "2i", 0.25, 0.0068, 0.1262], ["C", "2i", 0.2554, 0.7973, 0.6479], ["C", "2i", 0.2571, 0.8973, 0.3133], ["C", "2i", 0.2681, 0.8529, 0.4351], ["C", "2i", 0.2687, 0.3519, 0.7139], ["C", "2i", 0.2856, 0.8769, 0.0941], ["C", "2i", 0.2884, 0.814, 0.2027], ["C", "2i", 0.3048, 0.6659, 0.2002], ["C", "2i", 0.3234, 0.6985, 0.5723], ["C", "2i", 0.3301, 0.7317, 0.4493], ["C", "2i", 0.3662, 0.3256, 0.8484], ["C", "2i", 0.4125, 0.6512, 0.3446], ["H", "2i", 0.0965, 0.6005, 0.8807], ["H", "2i", 0.0801, 0.4801, 0.3661], ["H", "2i", 0.102, 0.2999, 0.674], ["H", "2i", 0.1499, 0.391, 0.0878], ["H", "2i", 0.1679, 0.3295, 0.3052], ["H", "2i", 0.285, 0.4635, 0.7236], ["H", "2i", 0.3106, 0.8305, -0.0004], ["H", "2i", 0.3024, 0.3764, 0.9256], ["H", "2i", 0.3383, 0.2136, 0.8412], ["H", "2i", 0.3745, 0.6106, 0.6034], ["O", "2i", 0.0949, 0.5871, 0.1523], ["O", "2i", 0.368, 0.295, 0.6162], ["O", "2i", 0.3838, 0.5095, 0.3459], ["O", "2i", 0.4106, 0.6146, 0.1073], ["S", "2i", 0.2012, 0.931, 0.5752], ["S", "2i", 0.2187, 0.0553, 0.2851], ["F", "2i", 0.2374, 0.0961, 0.0486], ["F", "2i", 0.2353, 0.8021, 0.7714]], "relaxed_in": "r²SCAN+rVV10", "starting_structure": "a measured one from the Crystallography Open Database"}, "ground_state": {"method": "r²SCAN+rVV10", "program": "dft", "energy_above_hull_meV_per_atom": 350, "magnetic_order": "none"}, "notes_on_the_results": {"notes": ["Without the coupling, neither edge is a threefold level that lies clear of the other bands, so no split-off energy is given.", "The remaining notes are on the crystal's structure and ground state.", "Its volume ends 6% smaller than in the measured structure from which it began. The calculation leaves out thermal and zero-point expansion."]}, "run_times": {"this_property": ["r²SCAN single point, 2 runs (64 atoms): 13 s (16 k-points) and 26 s (60 k-points) on 16 vCPUs (Intel Xeon).", "r²SCAN single point with band energies, 3 runs (64 atoms, 16 k-points): from 30 s (bands at 30 k-points) to 48 s (bands at 77 k-points) on 16 vCPUs (Intel Xeon), summing to 1.8 min.", "r²SCAN+SOC single point with band energies (64 atoms, 16 k-points, with a search for the band edges over many further k-points): 35 s on 16 vCPUs (Intel Xeon).", "Together these used 49 vCPU-minutes."]}}